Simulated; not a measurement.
{"material": "amorphous SiO₂/largely crystalline HfO₂ with an oxide layer of 50% Ge and 50% Sr", "family": "dipole layers between amorphous silica and largely crystalline hafnia", "design": {"dopant": "Ge", "codopant": "Sr", "share": 50}, "added_cations_1e14_per_cm2": {"Ge": 3.63, "Sr": 3.63}, "method": "Learned potentials made this structure. NEP89 quenched the two films, and PET-MAD relaxed them, and then, with every mass set to 25 u, melted the middle of the stack at 5000 K, held it at 3200 K for 4.5 ps, cooled it to 1400 K in 9 ps and then to 100 K, and relaxed it. r²SCAN at 500 eV (PAW, Γ point, dipole correction) then relaxed it for up to 12 steps, towards 0.12 eV/Å. Atoms tagged 0 stayed where the potentials put them, and those tagged 2 moved as one body. The undoped stacks' and crystalline oxides' values were calculated beforehand in the DFT code, with the same PAW files. A threshold shift is the vacuum step of a blank, which is the same stack with a layer of HfO₂, less this stack's.", "check_against_measurements": "This method missed its check: for six elements, differences between mean shifts were 0.32 V off, where 0.25 was allowed and predicting no change gives 0.44. That supports a large change's direction, and not its size. The other quantities are unchecked. No measured shift was compared for Ge. Measured with Sr alone, in other stacks: the most negative of five caps of unknown dose (Kirsch et al., Applied Physics Letters, 2008), whose shifts were 0.25 to 0.6 V in size (Sivasubramani et al., VLSI Symposium 2007).", "limits": "There is no silicon channel, gate metal or fixed charge, and the layer was put at the interface by hand. The potentials have no explicit long-range electrostatics. PET-MAD's energies favour large dipoles more than r²SCAN's do, so it probably exaggerates differences between layers. The slab's free faces can set its gap. The melt's height is fixed by an assumed volume for each oxide, which the added thickness mostly repeats.", "note": "This is one small glass. Its step scatters from glass to glass by 0.6 to 1.2 V, depending on the layer, so only the mean of many is a prediction. A state's shares are as the DFT code divides it among the atoms, and another division would give other shares.", "zero_of_the_shifts": "The blank only adds HfO₂ to HfO₂, which should shift nothing, yet its vacuum step lies 0.26 ± 0.05 V from that of the stack with no layer, for an unknown cause. So the zero of these shifts is unsure by about that much, and those from the blank were mostly more negative than the measured ones.", "threshold_shift_of_all_cells_V": {"mean": -0.64, "standard_error": 0.074, "cells": 128, "mean_from_the_stack_with_no_layer": -0.375}, "r2SCAN": {"vacuum_step_hafnia_less_silica_eV": -0.158, "slab_gap_eV": 3.085, "highest_filled_state_shares": {"O": 0.94, "Si": 0.0, "Hf": 0.01, "Sr": 0.04, "Ge": 0.02}, "lowest_empty_state_shares": {"O": 0.56, "Si": 0.43, "Hf": 0.0, "Sr": 0.01, "Ge": 0.01}, "threshold_shift_V": -1.487, "largest_force_left_eV_per_angstrom": 0.25, "dopants": {"Ge": {"effective_coordination_number": 4.08, "oxygen_bond_angstrom": 1.786, "share_of_its_oxygens_on_Si": 0.25, "share_of_its_oxygens_on_Hf": 0.56}, "Sr": {"effective_coordination_number": 4.4, "oxygen_bond_angstrom": 2.482, "share_of_its_oxygens_on_Si": 0.4, "share_of_its_oxygens_on_Hf": 0.67}}, "Si_O_Si_bridges": 41, "oxygens_on_one_Si": 13, "O_O_bonds": 0}, "structure_from_the_learned_potentials": {"cell_angstrom": [10.5, 10.5, 29.0], "elements": "O Si Si O O Si Si O O Si O O Si O O O O O Si O O O O O O O O O Si O O Si O O O Si Si O O O Si O O O Si O O Si O O Si Si Si O Si O O O O Si O O Si Si Si O Si Si O O O O O O Hf O Hf Hf O O O O Hf Hf O Hf O O O O O O Hf Hf O O Hf Hf O O Hf O O Hf Hf O O O O Hf Hf O O Hf O O Hf O O O O O Hf O O Hf O Hf O Hf O O O O Hf O O O Hf O O O O Hf Sr Ge Ge O Sr O O O O O Sr Sr O O O Ge O Ge O O", "tags": "01110100000101101000111101010101000000001111011110100011100101011101100111221122212122111222121122112212222111121121112212121211122222121122112111111111111111111111", "positions_angstrom": [[0.079, 10.281, 7.645], [8.201, 5.132, 15.484], [9.42, 4.67, 12.491], [1.435, 3.474, 9.749], [1.404, 2.57, 7.441], [6.847, 3.244, 9.013], [5.028, 10.358, 7.009], [2.867, 2.865, 5.331], [10.083, 4.404, 7.665], [9.795, 4.608, 6.053], [2.537, 8.238, 8.413], [6.87, 9.811, 10.795], [1.362, 2.436, 5.82], [8.188, 5.206, 11.597], [5.143, 0.972, 11.209], [9.0, 10.304, 5.486], [6.793, 4.704, 9.507], [5.268, 10.115, 8.588], [1.043, 3.939, 8.241], [8.203, 4.44, 5.702], [6.983, 7.154, 10.266], [3.068, 7.032, 16.241], [10.359, 0.607, 12.569], [0.714, 9.203, 9.991], [4.459, 1.349, 6.706], [8.738, 9.108, 9.123], [0.972, 0.906, 5.429], [3.526, 1.58, 9.347], [0.024, 10.211, 6.008], [3.605, 3.436, 11.257], [4.045, 9.175, 6.476], [6.741, 0.848, 11.107], [6.815, 3.069, 7.485], [0.403, 8.743, 5.486], [2.076, 5.134, 7.846], [9.358, 0.05, 8.697], [3.682, 5.298, 8.068], [0.218, 3.483, 5.293], [10.279, 6.094, 5.604], [7.656, 1.917, 5.366], [3.972, 5.018, 11.175], [0.291, 5.515, 12.351], [9.72, 3.142, 11.95], [1.885, 1.385, 11.308], [0.621, 7.326, 6.226], [4.03, 5.423, 9.614], [7.879, 1.343, 12.131], [4.348, 0.248, 9.888], [3.451, 9.653, 10.635], [2.228, 7.192, 6.016], [0.716, 0.702, 14.051], [4.264, 2.882, 6.177], [7.805, 0.562, 6.231], [8.265, 0.832, 7.776], [9.453, 1.574, 11.622], [6.952, 1.987, 9.88], [5.502, 5.325, 11.687], [6.435, 10.212, 6.227], [4.238, 3.925, 7.434], [1.403, 6.554, 11.759], [4.31, 6.599, 7.315], [1.479, 7.982, 12.503], [3.308, 7.849, 7.025], [2.583, 2.462, 10.395], [1.093, 7.918, 9.09], [9.565, 1.051, 10.047], [7.058, 3.302, 5.914], [6.859, 5.684, 10.864], [10.404, 10.207, 14.99], [5.545, 3.432, 5.298], [0.199, 7.421, 7.811], [8.911, 3.943, 16.337], [9.766, 7.237, 19.963], [4.702, 5.146, 17.941], [4.258, 3.668, 22.181], [0.376, 3.671, 23.656], [5.693, 8.824, 19.531], [3.146, 0.111, 18.35], [5.673, 5.423, 21.698], [3.143, 5.418, 21.893], [2.817, 0.167, 23.704], [6.136, 9.557, 14.64], [6.921, 1.917, 23.282], [0.671, 5.467, 19.596], [8.395, 5.418, 21.894], [6.922, 8.916, 23.282], [9.3, 1.776, 18.175], [4.257, 1.866, 18.365], [4.581, 6.968, 19.993], [8.067, 7.166, 23.706], [5.626, 3.671, 23.654], [5.67, 1.921, 21.696], [3.289, 6.858, 18.077], [1.672, 8.915, 23.283], [8.511, 6.667, 15.976], [9.778, 3.648, 19.98], [1.672, 5.417, 23.284], [4.259, 7.168, 22.183], [9.273, 9.072, 18.087], [9.773, 5.475, 18.175], [1.672, 1.917, 23.282], [0.376, 0.171, 23.655], [1.781, 0.234, 19.887], [9.509, 3.668, 22.182], [9.508, 7.169, 22.182], [0.375, 7.172, 23.658], [0.421, 1.922, 21.698], [7.087, 7.263, 19.742], [1.541, 9.464, 17.711], [8.44, 7.112, 18.214], [3.12, 3.526, 18.535], [3.144, 8.917, 21.894], [1.722, 7.247, 19.388], [5.979, 5.407, 19.658], [8.067, 0.166, 23.704], [1.994, 5.134, 17.957], [8.45, 3.74, 18.353], [1.77, 3.624, 19.998], [2.817, 7.165, 23.706], [3.144, 1.92, 21.893], [9.743, 0.159, 20.019], [8.394, 8.918, 21.894], [1.735, 9.858, 11.584], [2.818, 3.667, 23.707], [6.526, 2.915, 17.612], [9.508, 0.169, 22.18], [7.015, 0.227, 19.286], [5.836, 1.965, 19.569], [4.603, 0.127, 20.062], [4.257, 0.168, 22.181], [5.625, 0.172, 23.654], [0.423, 5.422, 21.699], [8.394, 1.919, 21.892], [5.625, 7.171, 23.657], [0.527, 9.032, 19.439], [0.422, 8.921, 21.698], [7.548, 0.234, 16.632], [4.055, 3.398, 16.061], [6.922, 5.417, 23.283], [5.672, 8.921, 21.699], [6.451, 8.519, 17.571], [4.535, 3.733, 20.072], [8.068, 3.667, 23.706], [0.508, 1.878, 19.579], [0.846, 3.885, 16.002], [5.553, 4.058, 16.64], [6.016, 9.787, 16.334], [4.369, 0.002, 16.496], [8.427, 8.91, 14.378], [8.941, 4.846, 14.021], [1.727, 2.111, 17.898], [6.574, 4.8, 15.406], [2.876, 5.86, 11.977], [1.14, 6.672, 10.151], [1.832, 8.678, 15.34], [3.892, 1.455, 14.538], [8.894, 8.29, 12.085], [1.23, 2.132, 14.529], [7.093, 3.608, 19.947], [8.441, 0.185, 18.191], [3.986, 8.784, 18.455], [8.053, 8.522, 10.646], [2.127, 10.405, 13.6], [7.264, 5.424, 18.071]]}, "structure_after_r2SCAN": {"cell_angstrom": [10.5, 10.5, 29.0], "elements": "O Si Si O O Si Si O O Si O O Si O O O O O Si O O O O O O O O O Si O O Si O O O Si Si O O O Si O O O Si O O Si O O Si Si Si O Si O O O O Si O O Si Si Si O Si Si O O O O O O Hf O Hf Hf O O O O Hf Hf O Hf O O O O O O Hf Hf O O Hf Hf O O Hf O O Hf Hf O O O O Hf Hf O O Hf O O Hf O O O O O Hf O O Hf O Hf O Hf O O O O Hf O O O Hf O O O O Hf Sr Ge Ge O Sr O O O O O Sr Sr O O O Ge O Ge O O", "tags": "01110100000101101000111101010101000000001111011110100011100101011101100111221122212122111222121122112212222111121121112212121211122222121122112111111111111111111111", "positions_angstrom": [[0.079, 10.281, 7.645], [8.034, 4.525, 15.182], [9.413, 4.564, 12.263], [1.457, 3.48, 9.739], [1.404, 2.57, 7.441], [6.802, 3.296, 9.003], [5.028, 10.358, 7.009], [2.867, 2.865, 5.331], [10.083, 4.404, 7.665], [9.795, 4.608, 6.053], [2.537, 8.238, 8.413], [6.982, 9.861, 10.758], [1.362, 2.436, 5.82], [8.255, 5.155, 11.305], [5.19, 0.937, 11.206], [9.0, 10.304, 5.486], [6.675, 4.78, 9.395], [5.268, 10.115, 8.588], [1.043, 3.939, 8.241], [8.203, 4.44, 5.702], [6.927, 7.202, 10.263], [2.37, 6.107, 15.846], [10.368, 0.513, 12.563], [0.702, 9.163, 9.981], [4.459, 1.349, 6.706], [8.741, 9.088, 9.061], [0.972, 0.906, 5.429], [3.552, 1.57, 9.346], [0.024, 10.211, 6.008], [3.634, 3.404, 11.223], [4.045, 9.175, 6.476], [6.796, 0.884, 11.089], [6.815, 3.069, 7.485], [0.403, 8.743, 5.486], [2.076, 5.134, 7.846], [9.358, 0.05, 8.697], [3.682, 5.298, 8.068], [0.218, 3.483, 5.293], [10.279, 6.094, 5.604], [7.656, 1.917, 5.366], [3.99, 4.987, 11.17], [0.256, 5.479, 12.331], [9.828, 3.083, 11.728], [1.848, 1.366, 11.246], [0.621, 7.326, 6.226], [4.003, 5.432, 9.618], [7.921, 1.376, 12.128], [4.363, 0.239, 9.895], [3.452, 9.653, 10.638], [2.228, 7.192, 6.016], [0.704, 0.52, 14.099], [4.264, 2.882, 6.177], [7.805, 0.562, 6.231], [8.265, 0.832, 7.776], [9.5, 1.506, 11.614], [6.969, 2.074, 9.91], [5.53, 5.292, 11.654], [6.435, 10.212, 6.227], [4.238, 3.925, 7.434], [1.401, 6.493, 11.723], [4.31, 6.599, 7.315], [1.497, 7.924, 12.449], [3.308, 7.849, 7.025], [2.59, 2.45, 10.377], [1.098, 7.89, 9.088], [9.578, 0.992, 10.042], [7.058, 3.302, 5.914], [6.845, 5.704, 10.781], [10.536, 9.829, 14.906], [5.545, 3.432, 5.298], [0.199, 7.421, 7.811], [8.737, 3.255, 15.884], [9.639, 6.346, 19.608], [4.636, 4.617, 17.573], [4.121, 2.765, 21.806], [0.239, 2.768, 23.28], [5.564, 7.914, 19.183], [3.048, -0.762, 18.097], [5.536, 4.52, 21.323], [3.007, 4.515, 21.518], [2.681, -0.736, 23.329], [6.272, 8.44, 14.364], [6.785, 1.014, 22.906], [0.566, 4.509, 19.244], [8.258, 4.516, 21.518], [6.786, 8.014, 22.907], [9.203, 0.93, 17.8], [4.256, 0.93, 17.925], [4.428, 6.144, 19.674], [7.93, 6.264, 23.33], [5.49, 2.768, 23.278], [5.534, 1.018, 21.321], [3.02, 6.095, 17.657], [1.536, 8.013, 22.908], [8.46, 5.991, 15.771], [9.662, 2.777, 19.59], [1.536, 4.514, 22.909], [4.122, 6.266, 21.808], [9.211, 8.21, 17.712], [9.712, 4.614, 17.781], [1.535, 1.014, 22.906], [0.24, -0.732, 23.28], [1.646, -0.72, 19.586], [9.373, 2.765, 21.806], [9.372, 6.267, 21.807], [0.239, 6.27, 23.282], [0.285, 1.019, 21.323], [6.962, 6.372, 19.453], [1.523, 8.453, 17.424], [8.328, 6.292, 17.913], [3.02, 2.565, 18.064], [3.008, 8.014, 21.518], [1.607, 6.326, 19.112], [5.855, 4.593, 19.305], [7.931, -0.736, 23.329], [1.924, 4.237, 17.657], [8.376, 2.894, 17.894], [1.648, 2.663, 19.562], [2.68, 6.262, 23.331], [3.007, 1.017, 21.517], [9.59, -0.728, 19.615], [8.257, 8.016, 21.518], [1.715, 9.85, 11.565], [2.682, 2.764, 23.332], [6.416, 2.183, 17.152], [9.371, -0.734, 21.805], [6.903, -0.615, 18.954], [5.763, 1.133, 19.204], [4.451, -0.793, 19.695], [4.121, -0.734, 21.806], [5.489, -0.73, 23.279], [0.287, 4.52, 21.324], [8.258, 1.016, 21.516], [5.489, 6.268, 23.282], [0.425, 8.103, 19.104], [0.286, 8.018, 21.322], [7.48, -0.636, 16.332], [3.953, 2.802, 15.93], [6.786, 4.514, 22.908], [5.536, 8.018, 21.324], [6.452, 7.628, 17.294], [4.401, 2.856, 19.616], [7.932, 2.764, 23.331], [0.412, 0.981, 19.208], [0.748, 4.132, 15.518], [5.501, 3.51, 16.388], [5.996, 8.831, 15.996], [4.331, -0.94, 16.035], [8.644, 8.343, 14.394], [8.778, 4.522, 13.714], [1.763, 0.985, 17.625], [6.403, 4.247, 15.055], [2.86, 5.782, 11.981], [1.151, 6.618, 10.118], [2.075, 8.283, 15.016], [4.06, 0.954, 14.507], [8.982, 8.184, 11.978], [1.059, 1.971, 14.606], [6.992, 2.751, 19.518], [8.373, -0.677, 17.919], [3.969, 7.886, 17.954], [8.091, 8.506, 10.599], [2.16, 10.342, 13.539], [7.161, 4.594, 17.697]]}, "run_times": ["melt and quench of 2 cells with the learned potential PET-MAD, 64 runs (164 atoms): 3,518 to 6,139 s each on 4 vCPUs (AMD EPYC).", "r²SCAN relaxation, 128 runs (164 atoms): 112 to 991 s each on 16 vCPUs (AMD EPYC, Intel Xeon).", "HSE06 single point, 4 runs (164 atoms): 433 to 729 s each on 16 vCPUs (AMD EPYC, Intel Xeon)."]}